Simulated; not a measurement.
{"formula": "Zr3Co2NiAl3", "space_group": "P-62m", "property": "plasma frequency and Fermi velocity", "method": {"name": "r²SCAN", "program": "The DFT code and BoltzTraP2 26.3.1", "known_error": "In our tests on 28 metals, its plasma frequencies missed the measured ones by 13% in the median and were mostly too high, most of all in the magnets Fe and FeSn, at 1.7 and 2.6 times the measured."}, "notes": ["BoltzTraP2 interpolated the bands from 180 irreducible k-points. The sums over the Fermi surface are at 300 K, without spin–orbit coupling. The plasma frequency is Drude's, unscreened. All electrons are taken to have one mean free path λ, which isn't calculated. Correlations that make electrons heavier are left out.", "These are the figures of the magnetic order that is given, and can change much with that order.", "The remaining notes are on the crystal's structure and ground state.", "r²SCAN can give a metal moments that are too large, or that the real one lacks, and can choose the wrong order."], "values": {"plasma_frequency_eV": 2.74, "rms_fermi_velocity_1e5_m_per_s": 3.01, "resistivity_times_mean_free_path_1e-16_ohm_m2": 21.0, "lowest_plasma_frequency_eV": 1.92, "highest_plasma_frequency_eV": 3.89, "resistivity_times_mean_free_path_along_best_axis_1e-16_ohm_m2": 11.2, "resistivity_times_mean_free_path_along_worst_axis_1e-16_ohm_m2": 37.3}, "structure": {"cell": {"a": 6.966, "c": 3.37}, "sites": [["Zr", "3f", 0.411, 0, 0], ["Co", "2d", "1/3", "2/3", 0.5], ["Ni", "1a", 0, 0, 0], ["Al", "3g", 0.7504, 0, 0.5]], "relaxed_in": "r²SCAN", "starting_structure": "a calculated one from the Open Quantum Materials Database"}, "ground_state": {"method": "r²SCAN", "program": "dft", "energy_above_hull_meV_per_atom": 0, "magnetic_order": "antiferromagnetic"}, "notes_on_the_results": {"notes": ["The plasma frequency is 1.92 eV in the ab plane and 3.89 along c, with a root mean square of 2.74. On their own k-mesh, these sums have 0.50 states per eV and atom at the Fermi level.", "The resistivity times λ is 37.3 × 10⁻¹⁶ Ω m² in the ab plane and 11.2 along c, with a harmonic mean of 21.0."]}, "run_times": {"this_property": ["r²SCAN single point with band energies, 3 runs (9 atoms, 735 k-points, spin-polarised): from 22 s (bands at 72 k-points) to 37 s (bands at 320 k-points) on 16 vCPUs (AMD EPYC), summing to 81 s.", "BoltzTraP2, band interpolation and Boltzmann transport, 2 runs (9 atoms, 10 bands): 4 s (180 irreducible k-points) and 5 s (72 irreducible k-points) on 4 vCPUs (AMD EPYC).", "Together these used 22 vCPU-minutes."]}}